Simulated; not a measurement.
{"formula": "Hg3AsS4Cl", "space_group": "P6_3mc", "property": "relaxed structure and ground state", "method": {"name": "PBE", "program": "dft", "in_general": "The crystal is relaxed with density functional theory in a plane-wave PAW code, using PBE, a GGA functional, with spin. DFT starts from a learned potential's guess (PET-MAD or PET-OMat) where that lies near the starting structure, and from the starting structure too where the guess goes far. A few collinear magnetic orders are tried wherever a moment survives, and the relaxation keeps the starting symmetry unless such an order lowers it. All this is at 0 K, for perfectly ordered crystals, without zero-point energy, spin–orbit coupling, a Hubbard U or long-range dispersion forces."}, "values": {"volume_Å3_per_atom": 27.45, "density_g_per_cm3": 5.65, "formation_energy_eV_per_atom": -0.248, "band_gap_eV": 1.6, "least_direct_gap_eV": 1.79, "magnetic_order": "none"}, "structure": {"cell": {"a": 7.56, "c": 9.982}, "sites": [["Hg", "6c", 0.4982, 0.5018, 0], ["As", "2a", 0, 0, 0.0069], ["S", "2b", "1/3", "2/3", 0.1231], ["S", "6c", 0.1498, 0.8502, 0.3862], ["Cl", "2b", "1/3", "2/3", 0.6901]], "relaxed_in": "PBE", "starting_structure": "a measured one from the Crystallography Open Database", "before_relaxation": {"space_group": "P6_3mc", "cell": {"a": 7.431, "c": 9.003}, "sites": [["Hg", "6c", 0.4959, 0.5041, 0], ["As", "2a", 0, 0, 0.0227], ["S", "2b", "1/3", "2/3", 0.1387], ["S", "6c", 0.1486, 0.8514, 0.3859], ["Cl", "2b", "1/3", "2/3", 0.7193]]}}, "measured": ["Measured at an unlisted temperature: a = 7.431 Å and c = 9.003 Å (Inorganic Chemistry, 2000; COD 4321633). The relaxed volume is 14.8% larger. In the measured cell, the relaxed fractional coordinates put every atom within 0.21 Å of its measured place."], "notes_on_the_results": {"notes": ["Relaxed Hg₃AsS₄Cl: space group P6_3mc, 18 atoms in the primitive cell, 27.45 Å³ per atom, 5.65 g/cm³", "Neighbours: Hg has 3 S (1 at 2.48 and 2 at 2.57 Å) and 1 Cl at 2.91 Å [HgS₃Cl, with angles of 90, 108, 110 and 124°]. As has 3 S at 2.30 Å [AsS₃ trigonal pyramid]. S1 has 3 Hg at 2.48 Å. S2 has 1 As at 2.30 Å and 2 Hg at 2.57 Å. Cl has 3 Hg at 2.91 Å. The shortest Hg–Hg distance is 3.74 Å.", "The strongest bonds, judged by their lengths, form layers, and the shortest contact between those is S–S at 3.56 Å.", "Formation energy: −0.248 eV per atom, from bcc Hg (space group Im-3m; PBE puts this form 12 meV per atom lower than α-Hg), grey As (space group R-3m), orthorhombic S₈ (space group Fddd) and Cl₂ molecules.", "Magnetism: no moments survive from a start with parallel spins.", "Band gap (PBE): 1.60 eV, indirect, from K to Γ. The least direct gap is 1.79 eV, at Γ."]}, "run_times": {"this_calculation": ["The learned potential PET-MAD, first guess at the structure, which DFT may not use (18 atoms): 10 s on 4 vCPUs (AMD EPYC).", "PBE single point (18 atoms, 3×3×3 k-mesh, spin-polarised): 17 s on 4 vCPUs (AMD EPYC).", "PBE relaxation, 2 runs (18 atoms, 3×3×3 k-mesh): 13 s (2 steps) and 28 s (8 steps) on 4 vCPUs (AMD EPYC).", "PBE relaxation (18 atoms, 100 k-points, 2 steps): 9 s on 16 vCPUs (AMD EPYC).", "PBE single point with band energies, 2 runs (18 atoms, 3×3×3 k-mesh): 13 s (bands at 6 k-points) and 38 s (bands at 34 k-points) on 4 vCPUs (AMD EPYC).", "Together these used 10 vCPU-minutes."]}}